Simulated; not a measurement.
{"formula": "Ba2ZnS3", "space_group": "Pnma", "property": "relaxed structure and formation energy", "method": {"name": "r²SCAN+rVV10", "program": "dft", "known_error": "On compounds with a large volume per atom in our tests, it missed measured formation enthalpies by 0.06 eV per atom and volumes by 1.7% on average. Its competing phases and elements may have used any of our builds. Put on one zero, their energies agreed within 0.13 meV per atom in nine of ten, but about one magnetic run in fifty ended in another state."}, "notes": ["A learned potential took the relaxation's first steps, and DFT finished it. No distortion of lower symmetry was looked for, except any that an order of spins or orbitals brings, so the crystal may be unstable against one.", "The hull is built from a list of measured and predicted phases of these elements, in the same method. Most of those were relaxed by a learned potential and then loosely by DFT, which in a few left the potential's cell as it was.", "A label such as Ba1 counts that element's sites, in the structure's order.", "The formation energy is relative to bcc Ba, hcp Zn and orthorhombic S₈.", "The gap in r²SCAN+rVV10 is typically 20 to 30% too narrow, by our tests."], "values": {"formation_energy_eV_per_atom": -1.983, "energy_above_hull_meV_per_atom": 0, "cohesive_energy_eV_per_atom": 4.54, "band_gap_eV": 2.28, "gap_is_direct": true, "least_direct_gap_eV": 2.28, "density_g_per_cm3": 4.57, "volume_Å3_per_atom": 26.43, "magnetic_order": "none", "dimensions_of_bonding": 3, "is_polar": false, "nearest_neighbours_Å": {"Zn–S": 2.31, "Ba–S": 3.14}, "neighbours": {"Ba1": "7 S at 3.14 to 3.22 Å", "Ba2": "7 S (1 at 3.19, 2 at 3.20 and 4 at 3.24 Å) [1 more S at 4.09 Å]", "Zn": "4 S (1 at 2.31, 1 at 2.33 and 2 at 2.44 Å) [ZnS₄ tetrahedron, angles 107 to 118°]", "S1": "1 Zn at 2.31 Å and 5 Ba (2 at 3.14, 1 at 3.22 and 2 at 3.24 Å)", "S2": "2 Zn at 2.44 Å (118° apart) and 4 Ba (1 at 3.19, 1 at 3.21 and 2 at 3.24 Å)", "S3": "1 Zn at 2.33 Å and 5 Ba (1 at 3.19 and 4 at 3.20 Å)"}, "shortest_distances_of_other_pairs_Å": {"Ba–Zn": 3.52}, "lowest_mixture_of_other_formulas": [{"formula": "BaS", "space_group": "Fm-3m", "share_of_atoms": 0.667, "formation_energy_eV_per_atom": -2.448, "structure_is_from": "the Materials Project"}, {"formula": "ZnS", "space_group": "F-43m", "share_of_atoms": 0.333, "formation_energy_eV_per_atom": -0.973, "structure_is_from": "the Materials Project"}], "energy_above_that_mixture_meV_per_atom": -26}, "measured": ["Measured at an unlisted temperature: a = 12.050 Å, b = 4.210 Å and c = 12.650 Å (Zeitschrift für anorganische und allgemeine Chemie 312, 99, 1961; COD 1540011). The relaxed volume is 1.2% smaller. In the measured cell, the relaxed fractional coordinates put every atom within 0.03 Å of its measured place.", "Measured: band gap 3.18 eV (powder, optical absorption spectrum).", "Measured: density 4.5 g/cm³ (orthorhombic, experimental).", "Measured: density 4.52 g/cm³ (orthorhombic, calculated from lattice parameters).", "Measured: volume 26.74 Å³/atom (diffraction)."], "structure": {"cell": {"a": 12.024, "b": 4.188, "c": 12.596}, "sites": [["Ba", "4c", 0.0114, 0.25, 0.1741], ["Ba", "4c", 0.1732, 0.25, 0.5184], ["Zn", "4c", 0.2551, 0.25, 0.804], ["S", "4c", 0.1354, 0.25, 0.9474], ["S", "4c", 0.2759, 0.25, 0.2091], ["S", "4c", 0.44, 0.25, 0.8602]], "relaxed_in": "r²SCAN+rVV10", "before_relaxation": {"source": "a measured one from the Crystallography Open Database", "space_group": "Pnma", "cell": {"a": 12.05, "b": 4.21, "c": 12.65}, "sites": [["Ba", "4c", 0.0115, 0.25, 0.1745], ["Ba", "4c", 0.1735, 0.25, 0.5185], ["Zn", "4c", 0.253, 0.25, 0.803], ["S", "4c", 0.134, 0.25, 0.948], ["S", "4c", 0.277, 0.25, 0.208], ["S", "4c", 0.441, 0.25, 0.86]]}}, "notes_on_the_results": {"notes": ["Through its 7 S, Ba1 shares edges with 10 Ba and 4 Zn, and corners with 6 Ba and 1 Zn. Through its 7 S, Ba2 shares faces with 2 Ba, edges with 8 Ba and 3 Zn, and corners with 4 Ba and 3 Zn. Through its 4 S, Zn shares edges with 7 Ba, and corners with 4 Ba and 2 Zn (Zn–S–Zn 118°).", "The relaxed crystal is itself among the listed phases, one from OQMD, and the Materials Project or the COD lists a sample in its space group.", "No moments survive from a start with parallel spins.", "The band gap is direct, at Γ."]}, "run_times": {"relaxation_and_ground_state": ["r²SCAN+rVV10 single point, 2 runs (24 atoms): 10 s (20 k-points, spin-polarised) and 10 s (81 k-points) on 16 vCPUs (AMD EPYC).", "r²SCAN+rVV10 relaxation (24 atoms, 20 k-points, 4 steps): 14 s on 16 vCPUs (AMD EPYC).", "r²SCAN+rVV10 single point with band energies (24 atoms, 20 k-points, bands at 54 k-points): 18 s on 16 vCPUs (AMD EPYC).", "r²SCAN+rVV10 single point with band energies (24 atoms, 20 k-points, bands at 4 k-points): 21 s on 4 vCPUs (AMD EPYC).", "Together these used 15 vCPU-minutes."]}}